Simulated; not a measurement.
{"formula": "Li3Au3Zn2", "space_group": "Immm", "property": "Mössbauer parameters", "of": {"nucleus": "197Au"}, "method": {"name": "r²SCAN", "program": "dft", "known_error": "Those of linear gold(I) were 11 to 38% too small, and those of square-planar gold(III) up to 1.9 mm/s off, most of all where the measured one is near zero."}, "notes": ["Spin–orbit coupling is left out, which can move the gradients at and beside Au. In our tests it moved some heavy elements' by next to nothing, and Bi's in Bi₂Se₃ by over half.", "The line was fitted to shifts from −1.47 to +2.45 mm/s, so one outside that range may be further off."], "structure": {"cell": {"a": 3.867, "b": 3.945, "c": 15.545}, "sites": [["Li", "2a", 0, 0, 0], ["Li", "4j", 0.5, 0, 0.3755], ["Au", "2c", 0.5, 0.5, 0], ["Au", "4j", 0.5, 0, 0.1323], ["Zn", "4i", 0, 0, 0.2514]], "relaxed_in": "r²SCAN", "starting_structure": "a calculated one from the Alexandria database"}, "values": {"sites": {"Au1": {"isomer_shift_mm_per_s": null, "quadrupole_splitting_mm_per_s": 3.18, "Vzz_1e21_V_per_m2": 29.8, "asymmetry": 0.19, "Vzz_axis": "along a"}, "Au2": {"isomer_shift_mm_per_s": null, "quadrupole_splitting_mm_per_s": 1.22, "Vzz_1e21_V_per_m2": 11.0, "asymmetry": 0.54, "Vzz_axis": "along a"}}}, "ground_state": {"method": "r²SCAN", "program": "dft", "energy_above_hull_meV_per_atom": 2, "magnetic_order": "none"}, "notes_on_the_results": {"notes": ["The parameters are for atoms at rest. Velocities are for the γ ray of 77.3 keV. The splitting has the sign of eQVzz, for the ground level's tabulated quadrupole moment Q of +547 mb (Stone, IAEA, INDC(NDS)-0833, 2021). A site's number counts its element's sites in the structure's order.", "At Au1 the isomer shift comes out as +3.86 mm/s.", "At Au2 the isomer shift comes out as +3.79 mm/s.", "By Löwdin's projections in the DFT code, Au1's d orbitals hold 9.81 electrons, and dxy + dx²−y² − (dxz + dyz)/2 − dz² is −0.04, with z along the axis of Vzz; Au2's d orbitals hold 9.78 electrons, and dxy + dx²−y² − (dxz + dyz)/2 − dz² is −0.03, with z along the axis of Vzz. These counts move charge from anions to cations, so they compare only between sites with like neighbours, and to about 0.03 electron. A positive imbalance makes Vzz more positive, but uneven p orbitals, which aren't counted, often outweigh it.", "The isomer shift is against a source in Pt, from the density at the nucleus by a straight line that is fitted to the measured shifts of 12 sites. It misses those by nearly a fifth of their range, so the shift isn't given as a value."]}, "run_times": {"this_property": ["r²SCAN single point with electric field gradients (8 atoms, 3,456 k-points): 70 s on 4 vCPUs (Intel Xeon).", "r²SCAN single point with electric field gradients on a coarser k-mesh as a check (8 atoms, 1,600 k-points): 23 s on 4 vCPUs (Intel Xeon).", "r²SCAN single point (8 atoms, 800 k-points): 42 s on 4 vCPUs (Intel Xeon).", "Together these used 9.0 vCPU-minutes."]}}